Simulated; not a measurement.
{"conductor": "RhAl (CsCl type)", "boundary": "Σ11 (332)[1-10] symmetric tilt boundary", "disorientation_deg": 50.5, "series": ["The resistance of grain boundaries in RhAl (CsCl type): symmetric tilt about [1-10]", "The resistance of grain boundaries in RhAl (CsCl type): the misorientation of the (113) twin, on other planes through [1-10]", "The resistance of the Σ11 (332)[1-10] symmetric tilt boundary in cubic conductors"], "method": "Landauer transmission at zero bias between two semi-infinite perfect crystals, from plane-wave PAW DFT in our DFT code, in r²SCAN, PBEsol and LAK (the meta-GGA of Lebeda, Aschebrock and Kümmel), all on one structure. The junction's potential comes from a slab of 156 atoms, with about 15 Å or more of each crystal, k-points that span 38 Å or more, a Gaussian smearing of 0.1 eV and no search for lower electronic states. The program then solved that slab again with Fermi–Dirac occupations at 300 K, on k-points that it chose for an error of 1% in the resistance (99 inequivalent ones in r²SCAN, where the table of runs counts the first run's). Each crystal's potential comes from a bulk run of its own. The plane waves fade out smoothly around 450 eV in r²SCAN, 360 eV in PBEsol and 570 eV in LAK. The conductance per area, G, is averaged over the electrons' energies at 300 K, with the atoms at rest, and is summed over 596 inequivalent k-points in r²SCAN, which the program refined. With G₁ and G₂ the perfect crystals' ballistic conductances, the specific resistance is 1/G − (1/G₁ + 1/G₂)/2, a formula that takes the arriving electrons' directions to be randomised. 1 fΩ m² is 10⁻¹⁵ Ω m².", "structure_found_by": "The clean boundary is flat, ordered and at 0 K. 1,142 trials on interatomic potentials, ranked by the learned potential PET-MAD, proposed its forms, at the crystal's own composition. r²SCAN relaxed the best in a periodic bicrystal, whose boundaries are about 13 Å apart, and this is the lowest that ended soundly, or the simplest that ties with it. It was then set between two perfect crystals at r²SCAN's lattice, which were held at the offset of that bicrystal's grains, and r²SCAN relaxed the 19 Å between them again, in a slab with about 7 Å or more of each.", "tests": "On 15 ordered grain boundaries in 11 conductors, 25 Å of each crystal in the slab changed the resistance by at most 0.5%. Relaxing a region about 10 Å thicker around each of those boundaries changed its resistance by at most 2%. As a second code, SIESTA with TBtrans repeated 200 of our smaller ordered boundaries in PBEsol, on the same structures and by the same formula. Of those, 95 had a guest, and 183 were drawn at random. It gave no result on 2 more. Our DFT code's whole resistance differed from SIESTA's by a median 1.3%, and by at most 20%.", "lab_check": "We found no usable measurement of the resistance of a boundary or fault in such a compound. On elemental metals' clean boundaries this method missed its lab check, as in earlier studies, since real polycrystals resisted up to several times as much.", "results": {"r²SCAN": {"specific_resistance_fOhm_m2": 3.57, "conductance_per_fOhm_m2": 0.1681, "perfect_crystal's_ballistic_conductance_per_fOhm_m2": 0.421, "percent_of_channels_reflected": 60.1, "program's_estimate_of_the_k_sum's_error_in_the_conductance_percent": 0.7}, "PBEsol": {"specific_resistance_fOhm_m2": 3.45, "conductance_per_fOhm_m2": 0.1733, "perfect_crystal's_ballistic_conductance_per_fOhm_m2": 0.431, "percent_of_channels_reflected": 59.8, "program's_estimate_of_the_k_sum's_error_in_the_conductance_percent": 0.7}, "LAK": {"specific_resistance_fOhm_m2": 3.8, "conductance_per_fOhm_m2": 0.1598, "perfect_crystal's_ballistic_conductance_per_fOhm_m2": 0.407, "percent_of_channels_reflected": 60.7, "program's_estimate_of_the_k_sum's_error_in_the_conductance_percent": 0.7}}, "range_across_methods_as_percent_of_their_mean": 9.8, "resistivity_that_one_such_boundary_across_a_line_every_10_nm_would_add_uOhm_cm": {"r²SCAN": 35.7, "PBEsol": 34.5, "LAK": 38.0}, "copper_calculated_likewise": {"boundary": "Σ5 (210)[001] symmetric tilt boundary", "specific_resistance_fOhm_m2": {"r²SCAN": 0.142, "PBEsol": 0.14, "LAK": 0.146}, "this_boundary's_over_that": {"r²SCAN": 25, "PBEsol": 25, "LAK": 26}}, "the_boundary": {"about": "In r²SCAN, for the clean boundary in the periodic bicrystal. A bond joins unlike atoms within 3.22 Å. An atom is disturbed if its neighbours lie, as a root mean square, over a tenth of the shortest bond from their places in either grain.", "lattice_constants_A": [2.979, 2.979, 2.979], "energy_J_m2": 1.526, "excess_volume_A3_per_A2": 0.34, "repeat's_area_A2": 41.6, "the_boundary's_plane_is": "a glide plane", "disturbed_atoms_per_nm2": 38.5, "net_bonds_missing_per_nm2": 9.6, "shortest_distances_A": {"bicrystal": {"Al–Al": 2.55, "Al–Rh": 2.45, "Rh–Rh": 2.92}, "bulk": {"Al–Al": 2.98, "Al–Rh": 2.58, "Rh–Rh": 2.98}}}, "its_electrons": {"method": "r²SCAN", "percent_reflected_at_0.15_eV_below_the_Fermi_level_at_it_and_0.15_eV_above": [59, 60, 62]}, "structure": {"repeat_in_the_plane_A": [[4.2123, 0.0, 0.0], [0.0, 9.8787, 0.0]], "lower_crystal": {"fills_the_heights_below_A": 3.348, "vectors_A": [[4.2123, 0.0, 0.0], [0.0, 9.8787, 0.0], [-2.1061, 3.5923, 0.635]], "atoms_A": [["Rh", 3.159, 1.123, 3.665], ["Al", 3.159, 0.674, 6.205]]}, "atoms_between_A": [["Al", 3.159, 6.06, 3.659], ["Rh", 3.159, 1.125, 3.671], ["Al", 1.053, 9.659, 4.294], ["Rh", 1.053, 4.714, 4.292], ["Al", 3.159, 3.369, 4.937], ["Rh", 3.159, 8.313, 4.932], ["Al", 1.053, 6.964, 5.547], ["Rh", 1.053, 2.021, 5.569], ["Al", 3.159, 0.677, 6.227], ["Rh", 3.159, 5.614, 6.189], ["Al", 1.053, 4.265, 6.821], ["Rh", 1.053, 9.208, 6.828], ["Rh", 3.159, 2.928, 7.477], ["Al", 3.159, 7.869, 7.493], ["Rh", 1.053, 6.509, 8.04], ["Al", 1.053, 1.566, 8.112], ["Rh", 3.159, 0.243, 8.75], ["Al", 3.159, 5.176, 8.779], ["Rh", 1.053, 3.815, 9.342], ["Al", 1.053, 8.76, 9.377], ["Rh", 3.159, 7.438, 9.962], ["Al", 3.159, 2.487, 10.089], ["Al", 1.053, 6.091, 10.484], ["Rh", 1.053, 1.095, 10.624], ["Rh", 3.159, 4.835, 11.339], ["Al", 3.159, 9.551, 11.554], ["Al", 1.053, 3.336, 11.799], ["Rh", 1.053, 8.194, 11.842], ["Rh", 3.159, 2.09, 12.566], ["Al", 1.053, 5.722, 13.012], ["Al", 1.053, 0.783, 13.079], ["Rh", 3.159, 7.03, 13.525], ["Rh", 1.053, 3.255, 14.249], ["Al", 1.053, 8.275, 14.292], ["Al", 3.159, 4.611, 14.537], ["Rh", 3.159, 9.774, 14.752], ["Rh", 1.053, 6.034, 15.467], ["Al", 1.053, 1.151, 15.607], ["Al", 3.159, 7.427, 16.002], ["Rh", 3.159, 2.499, 16.13], ["Al", 1.053, 3.821, 16.714], ["Rh", 1.053, 8.754, 16.749], ["Al", 3.159, 0.236, 17.312], ["Rh", 3.159, 5.183, 17.341], ["Al", 1.053, 6.505, 17.979], ["Rh", 1.053, 1.57, 18.051], ["Al", 3.159, 2.93, 18.598], ["Rh", 3.159, 7.867, 18.614], ["Rh", 1.053, 4.269, 19.263], ["Al", 1.053, 9.204, 19.27], ["Al", 3.159, 5.616, 19.864], ["Rh", 3.159, 0.675, 19.902], ["Al", 1.053, 2.025, 20.544], ["Rh", 1.053, 6.96, 20.522], ["Al", 3.159, 8.309, 21.154], ["Rh", 3.159, 3.373, 21.159], ["Al", 1.053, 4.72, 21.798], ["Rh", 1.053, 9.653, 21.799], ["Al", 3.159, 1.121, 22.432], ["Rh", 3.159, 6.065, 22.42]], "upper_crystal": {"fills_the_heights_above_A": 22.744, "vectors_A": [[-4.2123, 0.0, 0.0], [0.0, -9.8787, 0.0], [2.1061, -3.5923, 0.635]], "atoms_A": [["Rh", 1.053, 8.756, 16.711], ["Al", 1.053, 9.205, 19.251]]}}, "run_times": ["r²SCAN relaxation between two leads, in our DFT code (104 atoms): 12 s on one H200.", "r²SCAN transmission in our DFT code (156 atoms): 240 s on one H200.", "PBEsol transmission in our DFT code (156 atoms): 193 s on one H200.", "LAK transmission in our DFT code (156 atoms): 320 s on one H200."]}